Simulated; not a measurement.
{"subject": "Diffusion of one Zn adatom on bare TiN(111), ending in Ti", "series": ["Adatoms on bare TiN(111), ending in Ti, in which the adatom changes", "Zn adatoms on bare faces of compounds and semiconductors, in which the substrate changes"], "substrate": "The cell has Ti₄₈N₃₆O₁₂ and one adatom, in 10.35 × 10.35 Å at 120°, and is 23.7 Å high. The slab was cut from the bulk crystal, with 7 atomic layers, of which 4 are Ti. The lowest 3 are held at the bulk's places. A held layer of O covers its back. Its lattice constants are r²SCAN+rVV10's. This slab's lowest state is magnetic in r²SCAN+rVV10, and more weakly so in RPBE, which wasn't checked against a measurement. In rev-vdW-DF2 the slab's moments of over 0.3 μB are all parallel. The clean slab was relaxed in each semilocal method, also from one random shake, which found nothing lower by over 0.02 eV.", "method": {"rev-vdW-DF2": "Plane-wave PAW in the DFT code, with a cutoff of 510 eV (the middle of a smooth one), 3 × 3 k-points centred on Γ, Gaussian smearing of 0.15 eV extrapolated to zero, and a dipole correction. Spin is collinear, with a free moment. Each site and saddle is converged to 0.03 eV/Å on DFT's own forces, and each saddle's DFT curvature along its path is negative or nearly zero, unless a doubt says otherwise. Forces had an SCF tolerance of 1e-6 eV an atom, which is looser than the default. Each energy had the default, and the program's search for lower electronic states. In a magnetic slab that search keeps the order of the slab's moments.", "r²SCAN+rVV10": "Converged in the same way in the same cell, with a cutoff of 570 eV. Its points began at rev-vdW-DF2's, and it had no search of its own for other sites or paths.", "RPBE": "Converged in the same way in the same cell, with a cutoff of 510 eV. Its points began at rev-vdW-DF2's, and it had no search of its own for other sites or paths.", "search": "The learned potential PET-MAD-S v1.6.0, corrected to this case's 16 rev-vdW-DF2 points, proposed the structures. From 6 unlike places it found 2 sites and traced 2 paths between sites. Exchange with the surface's atoms isn't covered. Every energy here is DFT's, but which sites a saddle joins, and the stability of each point in other directions, rest on that corrected potential.", "left_out": "The energies have no zero-point or thermal part, and no spin–orbit coupling. The cell is neutral, and the surface has no defects but those named."}, "known_errors": ["Against 87 measured barriers on flat faces, mostly of metals, r²SCAN+rVV10's median error is 26% (0.08 eV), more often too high than too low, which misses our mark of 20%. Between cases that share an adatom or a substrate and differ by over 0.1 eV, it has the right order in 169 of 186 pairs, with a mean error of 47% of the mean difference. The measurements have errors too, and those of different laboratories sometimes differ severalfold. Only 9 of them aren't on metals (Ge(001), Si(001), TiO2(110), graphene), and there the median error is 31% (0.09 eV), or 26% in PBEsol.", "Against 26 measured adsorption energies of metal atoms, nearly all on metals, r²SCAN+rVV10's median error is 26% (0.53 eV; always guessing the measured median gives 15%), and it binds too strongly in 21. That misses our mark of 10%.", "A harder search from other starts, begun on another potential, was made for 19 random cases of this sort (4 slower ones, on the less symmetric faces above all, had not ended, and may do worse). It changed 1 of 18 barriers by over 0.03 eV (+0.12 eV), and 3 more had a value in only one of the searches. Rearranged structures are only met by chance, and it met one over 0.1 eV below the usual search's lowest in 4 of those cases. In one its lowest site was 0.1 eV (3%) lower.", "Thicker or wider slabs of this sort weren't tried with an adatom."], "meanings": "An adsorption energy is from the clean slab and the free atom, and is negative where the atom binds. A barrier for hopping is the highest saddle on the lowest route that was found from the adatom's lowest site to a copy of it, less that site's energy. A structure counts as rearranged, and not as a site, if an atom of the slab has left its place, or if the adatom lies over 2 Å below where it would touch the slab from above (by covalent radii).", "doubts": ["Some of these results are doubtful; see the notes after them."], "energies_eV": {"barrier for hopping, in the easiest direction": {"rev-vdW-DF2": 0.126, "r²SCAN+rVV10": 0.119, "RPBE": 0.111}, "adsorption energy": {"rev-vdW-DF2": -1.582, "r²SCAN+rVV10": -1.911, "RPBE": -1.209}}, "agreement_between_methods": ["The barrier for hopping spans 0.015 eV among these 3 methods, or 13% of their mean size.", "The adsorption energy spans 0.702 eV among these 3 methods, or 45% of their mean size.", "They agree on the sign of each energy that more than one of them gives."], "rates_per_second": {"about": "At 25, 100, 250 and 400 °C, for crossing one copy of that saddle from the site that its barrier counts from, by transition-state theory with no tunnelling or recrossing. Every method takes rev-vdW-DF2's prefactors, which treat the adatom alone, on a held slab, as a quantum harmonic oscillator. The prefactors haven't been checked against measurements, and an error of 0.1 eV in a barrier changes a rate 49-fold at 25 °C and 5.6-fold at 400 °C.", "hopping, in the easiest direction": {"prefactor": "2.1e12, 2.1e12, 2.1e12, 2.1e12 (from vibrations of 2.2, 2.2 and 4.5 THz at the site, and 2.2 and 4.5 THz across the saddle)", "note": "The barrier is under 3 kT from 250 °C in rev-vdW-DF2, r²SCAN+rVV10 and RPBE. The motion is then no longer by separate hops, and the rate is only a scale.", "rev-vdW-DF2": "1.6e10, 4.2e10, 1.3e11, 2.4e11", "r²SCAN+rVV10": "2.1e10, 5.2e10, 1.5e11, 2.7e11", "RPBE": "2.8e10, 6.7e10, 1.8e11, 3.1e11", "fastest_over_slowest": "1.8, 1.6, 1.4, 1.3"}}, "routes_in_rev-vdW-DF2": {"barrier for hopping, in the easiest direction": "Routes of this height span the whole plane. On the corrected potential one of them has 2 moves, of 1.7 and 1.8 Å, and advances by (2.6, 1.5) Å."}, "sites_and_saddles_in_rev-vdW-DF2": {"lowest site": {"nearest_neighbours_A": "2 Ti at 2.66, 1 Ti at 2.67", "height_over_the_clean_slab's_outermost_atom_A": 1.99, "most_displaced_atom_of_the_slab": "Ti, by 0.03 Å", "adatom's_Bader_charge_e": -0.47, "adatom's_Hirshfeld_moment_muB_along_the_top_layer's": 0.01, "change_in_the_work_function_eV": -0.24, "atoms_around_the_adatom_A": "Zn 0.00 0.00 0.00; Ti 0.86 -1.50 -2.02; Ti 0.86 1.51 -2.02; Ti -1.75 0.00 -2.01; N 1.72 0.00 -3.11; N -0.87 -1.49 -3.11; N -0.87 1.50 -3.11; Ti 3.43 0.00 -1.98; Ti -1.72 -2.97 -1.98; Ti -1.72 2.98 -1.98"}, "saddle of the hop": {"energy_over_the_lowest_site_eV": 0.126, "nearest_neighbours_A": "1 Ti at 2.58, 1 Ti at 2.61", "height_over_the_clean_slab's_outermost_atom_A": 2.06, "most_displaced_atom_of_the_slab": "Ti, by 0.06 Å", "adatom's_Bader_charge_e": -0.38, "adatom's_Hirshfeld_moment_muB_along_the_top_layer's": 0.01, "change_in_the_work_function_eV": -0.29, "adatom's_rough_share_of_the_motion_along_the_path": 0.99, "atoms_around_the_adatom_A": "Zn 0.00 0.00 0.00; Ti -0.07 1.48 -2.11; Ti -0.07 -1.54 -2.11; Ti 2.49 -0.03 -2.04; N 0.78 -0.03 -3.19; Ti -2.65 -0.03 -2.03; N -1.81 1.46 -3.17; N -1.81 -1.52 -3.17"}, "other site 1": {"energy_over_the_lowest_site_eV": 0.048, "nearest_neighbours_A": "3 Ti at 2.68", "height_over_the_clean_slab's_outermost_atom_A": 2.02, "most_displaced_atom_of_the_slab": "Ti, by 0.03 Å", "adatom's_Bader_charge_e": -0.38, "adatom's_Hirshfeld_moment_muB_along_the_top_layer's": 0.01, "change_in_the_work_function_eV": -0.26, "atoms_around_the_adatom_A": "Zn 0.00 0.00 0.00; Ti -0.87 1.50 -2.04; Ti 1.73 0.00 -2.04; Ti -0.87 -1.50 -2.04; N 0.00 0.00 -3.15; Ti 1.72 2.98 -2.01; Ti -3.44 0.00 -2.01; Ti 1.72 -2.98 -2.01"}}, "clean_surface": {"work_function_eV": {"rev-vdW-DF2": 4.71, "r²SCAN+rVV10": 4.57, "RPBE": 4.34}, "top_layer's_d_band_centre_from_the_Fermi_level_eV": {"rev-vdW-DF2": {"Ti": 1.06}}, "largest_Hirshfeld_moment_of_an_atom_muB": {"rev-vdW-DF2": 0.62, "r²SCAN+rVV10": 0.79, "RPBE": 0.7}}, "free_atom": {"moment_muB": {"rev-vdW-DF2": 0.0, "r²SCAN+rVV10": 0.0, "RPBE": 0.0}}, "notes_on_the_results": {"doubts": ["For the saddle of the hop, the program warned in rev-vdW-DF2 that it couldn't confirm the electronic state as the lowest.", "For the saddle of the hop, the program warned in r²SCAN+rVV10 that it couldn't confirm the electronic state as the lowest."]}, "run_times": ["r²SCAN+rVV10 relaxation of a clean slab (96 atoms): 1,383 s on 16 vCPUs (AMD EPYC).", "rev-vdW-DF2 relaxation of a clean slab, 2 runs (96 atoms): 55 to 459 s each on 16 vCPUs (AMD EPYC).", "search for sites and paths on the learned potential PET-MAD-S v1.6.0 (97 atoms): 83 s on 8 vCPUs (Intel Xeon).", "rev-vdW-DF2 single points that steer the search in the DFT code, 3 runs (97 atoms): 209 to 498 s each on 16 vCPUs (AMD EPYC, AMD EPYC 9755, Intel Xeon).", "search for sites and paths on the learned potential PET-MAD-S v1.6.0, corrected to the DFT points so far, 3 runs (97 atoms): 124 to 432 s each on 8 vCPUs (AMD EPYC).", "rev-vdW-DF2 points that settle a minimum, and its search for lower states, in the DFT code, 2 runs (97 atoms): 1,561 to 1,811 s each on 16 vCPUs (AMD EPYC 9755, Intel Xeon).", "rev-vdW-DF2 points that settle a saddle, and its search for lower states, in the DFT code (97 atoms): 1,423 s on 16 vCPUs (AMD EPYC).", "rev-vdW-DF2 single point of a clean slab, with the search for lower states, in the DFT code (96 atoms): 538 s on 16 vCPUs (AMD EPYC).", "rev-vdW-DF2 states of a free atom in the DFT code (1 atoms): 20 s on 8 vCPUs (AMD EPYC).", "rev-vdW-DF2 single points for the adatom's vibrations in the DFT code, 2 runs (97 atoms): 560 to 4,158 s each on 16 vCPUs (AMD EPYC, Intel Xeon).", "r²SCAN+rVV10 single point of a clean slab, with the search for lower states, in the DFT code (96 atoms): 1,180 s on 16 vCPUs (AMD EPYC).", "r²SCAN+rVV10 states of a free atom in the DFT code (1 atoms): 24 s on 8 vCPUs (AMD EPYC).", "r²SCAN+rVV10 points that settle a minimum, and its search for lower states, in the DFT code, 2 runs (97 atoms): 1,377 to 1,417 s each on 32 vCPUs (Intel Xeon).", "r²SCAN+rVV10 points that settle a saddle, and its search for lower states, in the DFT code (97 atoms): 1,254 s on 32 vCPUs (Intel Xeon).", "RPBE relaxation of a clean slab, 2 runs (96 atoms): 45 to 466 s each on 16 vCPUs (AMD EPYC).", "RPBE single point of a clean slab, with the search for lower states, in the DFT code (96 atoms): 516 s on 16 vCPUs (AMD EPYC).", "RPBE states of a free atom in the DFT code (1 atoms): 15 s on 8 vCPUs (AMD EPYC).", "RPBE points that settle a minimum, and its search for lower states, in the DFT code, 2 runs (97 atoms): 1,824 to 3,466 s each on 16 vCPUs (Intel Xeon).", "RPBE points that settle a saddle, and its search for lower states, in the DFT code (97 atoms): 1,137 s on 16 vCPUs (Intel Xeon)."]}